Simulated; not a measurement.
{"formula": "CdSiAsP", "space_group": "Cc", "property": "point defect", "of": {"defect": "As on P's site"}, "method": {"name": "r²SCAN supercell at one k-point, searched from several starting structures in PBEsol, corrected for its size, and set against HSE06's band edges", "program": "VASP 6.6.1, with our DFT code for the band edges and the permittivity, and pydefect 0.10.1 for the correction"}, "notes": ["Charges from +4 to −2 were calculated, in a supercell of 48 atoms whose images lie 10.6 Å apart. There, at one mean-value k-point, away from Γ, VASP relaxed 24 defect structures with PBEsol, and then, with r²SCAN, the best at each charge that the defect held. A relaxation stops, often at its first step in the second functional, once it is predicted to gain under 4 meV more in the first or 8 meV in the second, and that gain is counted. One that runs out of steps may have up to 50 meV left. The size correction (after Kumagai and Oba) uses a static permittivity of 12.5 to 13.2 by axis.", "The remaining notes are on the crystal's structure and ground state.", "The gap in r²SCAN is typically 20 to 30% too narrow, by our tests."], "caution": "Some of these results are doubtful; see the notes after them.", "values": {"host_band_gap_eV": 1.82, "stable_charges": [0], "transition_levels": [], "formation_energy_with_fermi_level_at_valence_band_top_eV": {"+1": 0.5, "0": 0.02}, "formation_energy_with_fermi_level_in_mid_gap_eV": 0.02, "growth_for_these_energies": {"favours_the_defect": "most", "chemical_potentials_from_elements_at_0_K_eV": {"As": 0.0, "P": -0.17}, "in_equilibrium_with": ["solid CdSiAs₂ from the Materials Project", "solid CdSiP₂ from the Materials Project"]}}, "structure": {"cell": {"a": 8.217, "b": 8.213, "c": 6.694, "beta": 127.05}, "sites": [["Cd", "4a", 0, 0.1332, 0], ["Si", "4a", 0.0128, 0.38, 0.5], ["As", "4a", 0.1545, 0.1443, 0.7493], ["P", "4a", 0.1121, 0.3991, 0.251]], "relaxed_in": "r²SCAN", "starting_structure": "a calculated one from the Open Quantum Materials Database"}, "ground_state": {"method": "r²SCAN", "program": "our DFT code", "energy_above_hull_meV_per_atom": 3, "magnetic_order": "none"}, "notes_on_the_results": {"notes": ["Aligned by the mean electrostatic potential, HSE06's valence-band top lies 0.24 eV below r²SCAN's, and its conduction-band bottom 0.11 eV above r²SCAN's, whose gap is 1.46 eV with the supercell's settings. Unless it is said below, a deep level stays put while those edges move, so its depth changes by that edge's shift.", "The defect is neutral at every Fermi level, with no level in the gap. No positive state was found to be stable in the gap (though the crossing (+1/0) lies only 0.48 eV inside the valence band).", "At a charge of 0, it has 2 Si at 2.35 Å and 2 Cd at 2.64 Å, where P had 2 Si at 2.26 Å and 2 Cd at 2.57 Å.", "These energies put the crystal 3 meV per atom above its competing phases of other formulas, which is within the functional's error, so it is taken as level with them, which narrows the chemical potentials' range or fixes them.", "With the Fermi level at the valence-band top, the formation energy is 3.47 eV at a charge of +4, 2.16 eV at +3, 1.66 eV at +2 and 4.79 eV at −2. By these runs those charges are never stable, and in a larger cell the defect may not keep them.", "At a charge of +1, where it isn't stable, the last carriers may be the band's own, which only so small a cell holds near the defect. An electron that might trap itself beside it wasn't sought. Only the nearest neighbours are listed, so longer bonds may be left out."], "on_the_method": {"known_error": "This sort of defect wasn't checked systematically, but donors' levels deeper than 0.1 eV were 0.4 eV from measured ones on average, and anion vacancies' 0.6 eV; formation energies were 0.5 eV off for Schottky and Frenkel pairs, nearly all in halides, and a like calculation of neutral oxygen vacancies was 0.8 eV off."}}, "run_times": {"this_property": ["Our DFT code, r²SCAN single point (8 atoms, 60 k-points): 10 s on 4 vCPUs (AMD EPYC).", "Our DFT code, HSE06 single point with band energies (8 atoms, 80 k-points, bands at 4 k-points): 86 s on 16 vCPUs (AMD EPYC).", "Our DFT code, r²SCAN single point with band energies (8 atoms, 5×5×5 k-mesh, bands at 4 k-points): 13 s on 4 vCPUs (AMD EPYC).", "Our DFT code, r²SCAN DFPT Γ-point phonons, permittivity and Born charges with their ground state (8 atoms, 128 k-points, further k-points of its own for the field's response): 90 s on 16 vCPUs (AMD EPYC).", "pydefect, finite-size charge corrections, 25 runs: 2 to 3 s each on 4 vCPUs (AMD EPYC), summing to 61 s.", "Its runs, timed or not, include those on the perfect crystal, and any on an element, but not those behind its hull of competing phases."]}}